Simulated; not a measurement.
{"formula": "Ti2Ir5GaB2", "space_group": "P4/mbm", "property": "electric field gradients and quadrupole couplings", "method": {"name": "r²SCAN", "program": "dft", "known_error": "These runs use the DFT code's usual PAW data, as the ground state did."}, "notes": ["The gradients are for atoms at rest. Vzz is the tensor's principal value of largest size. A coupling is the size of eQVzz/h, for the isotope's tabulated quadrupole moment Q (Stone, IAEA, INDC(NDS)-0833, 2021). A site's number counts its element's sites in the structure's order.", "Spin–orbit coupling is left out, which can move the gradients at and beside Ir. In our tests it moved some heavy elements' by next to nothing, and Bi's in Bi₂Se₃ by over half.", "The gradients are those of the magnetic state, whose order, uneven filling of the orbitals or slight distortion can give a site a gradient or an asymmetry that the structure's symmetry forbids. Where it makes a site's atoms differ, the largest is given. An NQR line leaves out the hyperfine field of that order, which would split it."], "caution": "Some of these results are doubtful; see the notes after them.", "structure": {"cell": {"a": 9.142, "c": 3.079}, "sites": [["Ti", "4g", 0.1754, 0.6754, 0], ["Ir", "2c", 0, 0.5, 0.5], ["Ir", "8j", 0.0719, 0.2148, 0.5], ["Ga", "2a", 0, 0, 0], ["B", "4g", 0.3752, 0.8752, 0]], "relaxed_in": "r²SCAN", "starting_structure": "a calculated one from the Alexandria database"}, "values": {"sites": {"Ti": {"Vzz_1e21_V_per_m2": 3.9, "asymmetry": 0.88, "isotope": "49Ti", "quadrupole_coupling_size_MHz": 23.3, "highest_NQR_line_MHz": 4.58}, "Ir1": {"Vzz_1e21_V_per_m2": 10.2, "asymmetry": 0.68, "Vzz_axis": "along c", "isotope": "191Ir", "quadrupole_coupling_size_MHz": 201, "highest_NQR_line_MHz": 108}, "Ir2": {"Vzz_1e21_V_per_m2": 9.22, "asymmetry": 0.39, "Vzz_axis": "along c", "isotope": "191Ir", "quadrupole_coupling_size_MHz": 182, "highest_NQR_line_MHz": 93.2}, "Ga": {"Vzz_1e21_V_per_m2": 2.74, "asymmetry": 0.05, "isotope": "69Ga", "quadrupole_coupling_size_MHz": 11.3, "highest_NQR_line_MHz": 5.67}, "B": {"Vzz_1e21_V_per_m2": -0.4, "asymmetry": 0.56, "isotope": "11B", "quadrupole_coupling_size_MHz": 0.39, "highest_NQR_line_MHz": 0.205}}}, "ground_state": {"method": "r²SCAN", "program": "dft", "energy_above_hull_meV_per_atom": 48, "magnetic_order": "antiferromagnetic"}, "notes_on_the_results": {"notes": ["By Löwdin's projections in the DFT code, Ir1's d orbitals hold 7.87 electrons, and dxy + dx²−y² − (dxz + dyz)/2 − dz² is −0.06, with z along the axis of Vzz; Ir2's d orbitals hold 7.96 electrons, and dxy + dx²−y² − (dxz + dyz)/2 − dz² is −0.03, with z along the axis of Vzz. These counts move charge from anions to cations, so they compare only between sites with like neighbours, and to about 0.03 electron. A positive imbalance makes Vzz more positive, but uneven p orbitals, which aren't counted, often outweigh it.", "The gradient at Ir1 and Ir2 is less sure than the known error says.", "At Ti, Ga and B, a coarser mesh of k-points may change the gradient by up to a quarter, or by 0.04 × 10²¹ V/m² where it is small.", "Where the asymmetry is near 1, Vzz's sign and axis say little.", "The remaining notes are on the crystal's structure and ground state.", "DFT often gives a metal weak moments that the real one lacks, so this one's may not be real."]}, "run_times": {"this_property": ["r²SCAN single point with electric field gradients (20 atoms, 700 k-points, spin-polarised): 3.7 min on 16 vCPUs (Intel Xeon).", "r²SCAN single point with electric field gradients on a coarser k-mesh as a check (20 atoms, 352 k-points, spin-polarised): 3.1 min on 16 vCPUs (Intel Xeon).", "r²SCAN single point (20 atoms, 352 k-points, spin-polarised): 4.6 min on 16 vCPUs (Intel Xeon).", "Together these used 3.0 vCPU-hours."]}}